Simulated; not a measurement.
{"formula": "LaSbO4", "space_group": "I4_1/a", "property": "effective masses", "method": {"name": "r²SCAN without spin–orbit coupling or phonons, as the bare bands' conductivity masses, averaged over each edge's carriers at 300 K", "program": "The DFT code and BoltzTraP2 26.3.1", "known_error": "We have no test on bands as narrow as its holes', whose masses depend strongly on the functional, and whose real carriers often hop as small polarons, while in our tests the electrons' masses of 12 semiconductors were 8% off HSE06's."}, "notes": ["A carrier's mass is the harmonic mean over directions.", "The distance to the next band is the least at one k-point, among the states within 0.1 eV of the edge.", "Coordinates of k are in the reciprocal axes of the conventional cell.", "The remaining notes are on the crystal's structure and ground state.", "The gap in r²SCAN is typically 20 to 30% too narrow, by our tests."], "caution": "Some of these results are doubtful; see the notes after them.", "values": {"electron_mass_mₑ": 0.51, "electron_masses_by_direction_mₑ": {"in the ab plane": 0.51, "along c": 0.52}, "electron_density_of_states_mass_mₑ": 0.5, "effective_density_of_conduction_states_at_300_K_per_cm3": 8.8e+18, "conduction_bottom_at": "Γ", "distance_to_the_next_conduction_band_eV": 1.57, "hole_mass_mₑ": 8.0, "hole_masses_by_direction_mₑ": {"in the ab plane": 6.7, "along c": 12}, "hole_density_of_states_mass_mₑ": 17, "effective_density_of_valence_states_at_300_K_per_cm3": 1.8e+21, "valence_top_at": "near k = (0.03, 0.37, 1)", "distance_to_the_next_valence_band_eV": 0.0}, "structure": {"origin_choice": 2, "cell": {"a": 5.425, "c": 11.72}, "sites": [["La", "4a", 0, 0.25, 0.125], ["Sb", "4b", 0, 0.25, 0.625], ["O", "16f", 0.1647, 0.0039, 0.7102]], "relaxed_in": "r²SCAN", "starting_structure": "a calculated one from the Alexandria database"}, "ground_state": {"method": "r²SCAN", "program": "dft", "energy_above_hull_meV_per_atom": 52, "magnetic_order": "none"}, "notes_on_the_results": {"notes": ["HSE06 puts the valence top at Γ, so the holes' masses may differ from these.", "The remaining notes are on the crystal's structure and ground state.", "The crystal lies 52 meV per atom above another structure of this formula, one from the Materials Project in space group P2_1/c."]}, "run_times": {"this_property": ["r²SCAN single point with band energies, 3 runs (12 atoms, 75 k-points): from 10 s (bands at 1 k-point) to 19 s (bands at 49 k-points) on 4 vCPUs (Intel Xeon), summing to 45 s.", "r²SCAN single point with band energies, 4 runs (12 atoms, 75 k-points): from 15 s (bands at 290 k-points) to 24 s (bands at 320 k-points) on 16 vCPUs (Intel Xeon), summing to 75 s.", "BoltzTraP2, band interpolation and Boltzmann transport (12 atoms, 7 bands, 590 irreducible k-points): 30 s on 4 vCPUs (Intel Xeon).", "Together these used 25 vCPU-minutes."]}}